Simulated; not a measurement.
{"formula": "TmPt2", "space_group": "Fd-3m", "property": "relaxed structure and ground state", "method": {"name": "optB88-vdW", "program": "VASP 6.6.1", "in_general": "The crystal is relaxed with density functional theory in VASP, a plane-wave PAW code, using optB88-vdW, a nonlocal van der Waals functional, with spin. DFT starts from a learned potential's guess (PET-MAD or PET-OMat) where that lies near the starting structure, and from the starting structure too where the guess goes far. A few collinear magnetic orders are tried wherever a moment survives, and the relaxation keeps the starting symmetry unless such an order lowers it. All this is at 0 K, for perfectly ordered crystals, without zero-point energy, spin–orbit coupling or a Hubbard U. VASP gives the energies, forces and stresses, and our own optimiser moves the atoms and the cell, with the stress corrected for the finite cutoff.", "caveats": ["Holding 4f in the core can leave false steps in formation energy against La and Lu, which keep it in the valence. We haven't measured them in optB88-vdW. A frozen 4f shell overstates the lanthanides' contraction. In our r²SCAN tests against measured cells, insulators' volumes were typically 2% too large with Pr or Nd and 1 to 2% too small with Dy to Tm, against 0.5% too large with Y, La or Lu.", "Our PAW files hold the 4f electrons of Tm in the core, as those of a trivalent ion, so its 4f moments and levels are left out unless a method treats that shell by name."]}, "notes": ["Tm is calculated as trivalent, with its 4f electrons held in the core, so their moment and levels are left out.", "Holding 4f in the core can leave false steps in formation energy against La and Lu, which keep it in the valence. We haven't measured them in optB88-vdW. A frozen 4f shell overstates the lanthanides' contraction. In our r²SCAN tests against measured cells, insulators' volumes were typically 2% too large with Pr or Nd and 1 to 2% too small with Dy to Tm, against 0.5% too large with Y, La or Lu."], "values": {"volume_Å3_per_atom": 18.58, "density_g_per_cm3": 16.65, "formation_energy_eV_per_atom": -1.134, "band_gap_eV": 0.0, "magnetic_order_without_4f_moments": "none"}, "structure": {"origin_choice": 2, "cell": {"a": 7.64}, "sites": [["Tm", "8a", 0.125, 0.125, 0.125], ["Pt", "16d", 0.5, 0.5, 0.5]], "relaxed_in": "optB88-vdW", "starting_structure": "a measured one from the Crystallography Open Database", "before_relaxation": {"space_group": "Fd-3m", "origin_choice": 2, "cell": {"a": 7.556}, "sites": [["Tm", "8a", 0.125, 0.125, 0.125], ["Pt", "16d", 0.5, 0.5, 0.5]]}}, "measured": ["Measured at an unlisted temperature: a = 7.556 Å (Moriarty et al., Acta Crystallographica 21, 840, 1966; COD 2310232). The relaxed volume is 3.4% larger."], "notes_on_the_results": {"notes": ["Relaxed TmPt₂: space group Fd-3m, 6 atoms in the primitive cell, 18.58 Å³ per atom, 16.65 g/cm³", "Neighbours: Tm has 12 Pt at 3.17 Å and 4 Tm at 3.31 Å. Pt has 6 Pt at 2.70 Å and 6 Tm at 3.17 Å [icosahedron].", "Formation energy: −1.134 eV per atom, from hcp Tm (space group P6_3/mmc) and fcc Pt (space group Fm-3m).", "Magnetism: no moments. No lower state came from starting with parallel spins. Tm's 4f moment is left out, since its 4f electrons are held in the core.", "Band gap (optB88-vdW): none, so it is a metal. The density of states at the Fermi level, averaged over about 0.1 eV, is 0.62 per eV per atom."]}, "run_times": {"this_calculation": ["VASP, optB88-vdW single point, 4 runs (6 atoms): from 22 s (6×6×6 k-mesh, light settings) to 35 s (6×6×6 k-mesh, spin-polarised, light settings) on 16 vCPUs, summing to 1.9 min.", "The learned potential PET-OMat, finite-difference Hessian to precondition DFT's relaxation (6 atoms): 10 s on 4 vCPUs (AMD EPYC).", "VASP, optB88-vdW relaxation (6 atoms, 6×6×6 k-mesh, 3 steps): 68 s on 16 vCPUs (AMD EPYC).", "VASP, optB88-vdW single point with band energies (6 atoms, 432 k-points, bands at 45 k-points): 49 s on 16 vCPUs (AMD EPYC).", "Together these used 62 vCPU-minutes."]}}